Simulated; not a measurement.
{"formula": "Y2PdSi2", "space_group": "C2/m", "property": "surface energy and work function", "of": {"face": "(0 1 0)", "termination": "Y2PdSi2, with Y2PdSi2 at 2.13 Å beneath it as cut"}, "method": {"name": "r²SCAN on a slab", "program": "dft", "known_error": "In our r²SCAN tests on four faces of Fe and Ni, work functions were 0.25 to 1.0 eV too low, and Fe's mean surface energy matched measurement; other magnets' are untested."}, "notes": ["The slab was started in the crystal's magnetic order, and no other was tried at the face.", "The surface stress is rough: in our test on one face of a metal, it went from 0.8 to 1.9 N/m with the mesh and the thickness.", "The cut breaks 21.3 Y–Si (2.95 to 3.08 Å), 8.5 Y–Pd (3.06 to 3.22 Å), 6.4 Y–Y (3.65 to 3.68 Å) and 4.3 Pd–Si (2.49 Å) bonds per nm², for the two new faces together.", "The slab is bare and stoichiometric. A learned potential (PET-OMat) chose its cut and starting positions, from which r²SCAN relaxed it. A reconstruction may have been missed, and no other thickness was tried.", "The remaining notes are on the crystal's structure and ground state.", "r²SCAN can give a metal moments that are too large, or that the real one lacks, and can choose the wrong order."], "values": {"surface_energy_J_per_m2": 1.69, "work_function_eV": 3.71, "tensile_surface_stress_averaged_over_directions_N_per_m": 1.1, "outer_atoms_move_out_from_slab_middle_A": {"Y": -0.05, "Pd": -0.17, "Si": {"least": -0.13, "greatest": 0.12}}}, "structure": {"cell": {"a": 10.5, "b": 4.253, "c": 10.155, "beta": 118.2}, "sites": [["Y", "4i", 0.0041, 0, 0.3239], ["Y", "4i", 0.188, 0, 0.1044], ["Pd", "4i", 0.2724, 0, 0.6403], ["Si", "4i", 0.3666, 0, 0.4374], ["Si", "4i", 0.4869, 0, 0.1154]], "relaxed_in": "r²SCAN", "starting_structure": "a calculated one from the Alexandria database", "slab": {"atoms": 50, "thickness_A": 10.6, "surface_cell": {"a": 10.15, "b": 10.5, "gamma": 61.8}}}, "ground_state": {"method": "r²SCAN", "program": "dft", "energy_above_hull_meV_per_atom": 5, "magnetic_order": "ferromagnetic"}, "run_times": {"this_property": ["The learned potential PET-OMat, first guess at the structure, which DFT may not use (10 atoms): 13 s on 4 vCPUs (AMD EPYC).", "The learned potential PET-OMat, screening and relaxations of candidate slabs, 3 runs (at most 96 atoms): from 21 s (1 face) to 6.5 min (14 faces) on 16 vCPUs, summing to 7.3 min.", "r²SCAN relaxation in a fixed cell, 3 runs (spin-polarised, cell with vacuum): from 2.0 min (20 atoms, 36 k-points, 7 steps) to 3.8 min (50 atoms, 16 k-points, 6 steps) on 16 vCPUs (Intel Xeon), summing to 7.9 min.", "r²SCAN single point, 6 runs (spin-polarised): from 1.7 min (10 atoms, 1,014 k-points) to 3.6 min (50 atoms, 36 k-points, cell with vacuum) on 16 vCPUs (Intel Xeon), summing to 16 min.", "Together these used 8.4 vCPU-hours.", "These runs were for 3 cuts of its faces together."]}}